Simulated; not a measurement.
{"formula": "Zr", "space_group": "P6_3/mmc", "property": "relaxed structure and ground state", "method": {"name": "rVV10", "program": "VASP 6.6.1", "in_general": "The crystal is relaxed with density functional theory in VASP, a plane-wave PAW code, using rVV10, a nonlocal van der Waals functional, with spin. DFT starts from a learned potential's guess (PET-MAD or PET-OMat) where that lies near the starting structure, and from the starting structure too where the guess goes far. A few collinear magnetic orders are tried wherever a moment survives, and the relaxation keeps the starting symmetry unless such an order lowers it. All this is at 0 K, for perfectly ordered crystals, without zero-point energy, spin–orbit coupling or a Hubbard U. VASP gives the energies, forces and stresses, and our own optimiser moves the atoms and the cell, with the stress corrected for the finite cutoff."}, "values": {"volume_Å3_per_atom": 23.72, "density_g_per_cm3": 6.39, "formation_energy_eV_per_atom": 0.0, "band_gap_eV": 0.0, "magnetic_order": "none"}, "structure": {"cell": {"a": 3.247, "c": 5.197}, "sites": [["Zr", "2c", "1/3", "2/3", 0.25]], "relaxed_in": "rVV10", "starting_structure": "a measured one from the Crystallography Open Database", "before_relaxation": {"space_group": "P6_3/mmc", "cell": {"a": 3.232, "c": 5.147}, "sites": [["Zr", "2c", "1/3", "2/3", 0.25]]}}, "measured": ["Measured at an unlisted temperature: a = 3.232 Å and c = 5.147 Å (Wyckoff, Crystal Structures, volume 1, 1963; COD 9008523). The relaxed volume is 1.9% larger."], "notes_on_the_results": {"notes": ["Relaxed Zr: space group P6_3/mmc, 2 atoms in the primitive cell, 23.72 Å³ per atom, 6.39 g/cm³", "Neighbours: Zr has 12 Zr (6 at 3.20 and 6 at 3.25 Å) [anticuboctahedron].", "Formation energy: 0.000 eV per atom, from hcp Zr (space group P6_3/mmc).", "Magnetism: no moments. No lower state came from starting with parallel or opposed spins.", "Band gap (rVV10): none, so it is a metal. The density of states at the Fermi level, averaged over about 0.1 eV, is 0.97 per eV per atom."]}, "run_times": {"this_calculation": ["VASP, rVV10 single point, 6 runs (light settings): from 14 s (2 atoms, 1,152 k-points) to 1.7 min (4 atoms, 576 k-points, spin-polarised) on 16 vCPUs, summing to 4.6 min.", "The learned potential PET-OMat, finite-difference Hessian to precondition DFT's relaxation, 2 runs (2 atoms): 15 s each on 4 vCPUs (AMD EPYC).", "VASP, rVV10 relaxation, 2 runs (2 atoms, 3 steps): 51 s (1,152 k-points) and 77 s (2,560 k-points) on 16 vCPUs.", "VASP, rVV10 single point with band energies (2 atoms, 1,152 k-points, bands at 188 k-points): 28 s on 16 vCPUs (AMD EPYC).", "Together these used 1.9 vCPU-hours."]}}